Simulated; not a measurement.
{"formula": "Li3Mg2RhO6", "space_group": "C2/m", "property": "magnetic ground state among collinear orders", "method": {"name": "r²SCAN", "program": "dft", "known_error": "On insulators without a U in our tests, it told rightly whether a magnet has a net moment or is an antiferromagnet in 124 of 135, missed measured ordered moments by 0.4 μB on average, and gave an order to 9 of 22 that really have none. Its competing phases and elements may have used any of our builds. Put on one zero, their energies agreed within 0.13 meV per atom in nine of ten, but about one magnetic run in fifty ended in another state."}, "notes": ["The moments are spins alone, and a site's is that within a sphere whose radius is about 0.4 of its atom's shortest bond. That holds only a third to three quarters of a 4d or 5d ion's spin.", "A label such as O1 counts that element's sites, in the structure's order."], "caution": "Some of these results are doubtful; see the notes after them.", "values": {"magnetic_order": "antiferromagnetic", "kind_of_order_is_decided_in_this_method": true, "net_moment_μB_per_formula_unit": 0.0, "site_moments_μB": {"Rh": [0.94, -0.94], "O1": [0.16, -0.16], "O2": [0.09, -0.09]}, "list_of_orders": [{"order": "the ground state's order (spins opposed in all of the Rh–Rh pairs at 5.08 Å, none at 5.11 Å and none at 5.12 Å)", "energy_meV_per_magnetic_atom": -4.5}, {"order": "parallel spins", "energy_meV_per_magnetic_atom": 0}, {"order": "spins opposed in all of the Rh–Rh pairs at 5.08 Å, half at 5.11 Å and 1/4 at 5.12 Å", "energy_meV_per_magnetic_atom": 6.3}, {"order": "spins opposed in all of the Rh–Rh pairs at 5.08 Å, all at 5.11 Å and half at 5.12 Å", "energy_meV_per_magnetic_atom": 20}]}, "structure": {"cell": {"a": 5.105, "b": 8.886, "c": 5.078, "beta": 109.34}, "sites": [["Li", "2a", 0, 0, 0], ["Li", "4g", 0, 0.335, 0], ["Mg", "4h", 0, 0.1684, 0.5], ["Rh", "2d", 0, 0.5, 0.5], ["O", "4i", 0.26, 0, 0.7271], ["O", "8j", 0.2372, 0.3398, 0.7339]], "relaxed_in": "r²SCAN", "starting_structure": "a calculated one from the Open Quantum Materials Database"}, "ground_state": {"method": "r²SCAN", "program": "dft", "energy_above_hull_meV_per_atom": 12}, "notes_on_the_results": {"notes": ["By their coarse meshes of k-points, the list's energies can be several meV off.", "Spins are opposed in all of the Rh–Rh pairs at 5.08 Å and in none at 5.11 Å. The spins form alternating (001) layers, 4.8 Å apart.", "This is the lowest state found from eight collinear starts. The list's distances and energies, per Rh, are from rougher runs with fewer k-points, on the structure relaxed from parallel spins. With the two compared states relaxed and with the full k-points, this state lies 5.8 meV per Rh below parallel spins. The list leaves out further states, from +29 up.", "Without a U, the gap in r²SCAN of a compound with moments on an open d shell can be several times too narrow.", "The ground state leaves out spin–orbit coupling, which is strong on Rh, and can change or remove the moments, and with them the order and any gap."]}}